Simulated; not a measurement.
{"formula": "NaBrO3", "space_group": "P2_13", "property": "relaxed structure and ground state", "method": {"name": "r²SCAN+D3", "program": "dft", "in_general": "The crystal is relaxed with density functional theory in a plane-wave PAW code, using r²SCAN+D3, with spin. That is r²SCAN, a meta-GGA functional, with the D3(BJ) correction for dispersion forces. DFT starts from a learned potential's guess (PET-MAD or PET-OMat) where that lies near the starting structure, and from the starting structure too where the guess goes far. A few collinear magnetic orders are tried wherever a moment survives, and the relaxation keeps the starting symmetry unless such an order lowers it. All this is at 0 K, for perfectly ordered crystals, without zero-point energy, spin–orbit coupling or a Hubbard U. D3 adds an attraction between pairs of atoms, whose strength goes by their elements and their numbers of neighbours. It is used with Becke–Johnson damping and without its three-body term. D4 has one, but its pair terms differ too, since they depend on charges and have other fitted numbers. In the binding between layers, chains or molecules, that difference outweighed the triples in about half of 38 crystals that we compared. For some elements the pairs' strength can change abruptly with the number of neighbours, which put steps of up to 75 meV per atom in the energies of their measured crystals as we scaled the cells. Such steps turned up with Cr, Mn, Fe, Co, Ni, Ge, Mo, Tc, Ru, Pd, In, Sn, W, Re, Tl and Pb, though seldom with some of them."}, "structure": {"cell": {"a": 6.621}, "sites": [["Na", "4a", 0.0775, 0.0775, 0.0775], ["Br", "4a", 0.403, 0.403, 0.403], ["O", "12b", 0.0055, 0.216, 0.4009]], "relaxed_in": "r²SCAN+D3", "starting_structure": "a measured one from the Crystallography Open Database", "before_relaxation": {"space_group": "P2_13", "cell": {"a": 6.707}, "sites": [["Na", "4a", 0.0775, 0.0775, 0.0775], ["Br", "4a", 0.4067, 0.4067, 0.4067], ["O", "12b", 0.0085, 0.2118, 0.4036]]}}, "values": {"volume_Å3_per_atom": 14.51, "density_g_per_cm3": 3.45, "formation_energy_eV_per_atom": -0.645, "band_gap_eV": 5.17, "least_direct_gap_eV": 5.17, "magnetic_order": "none"}, "measured": ["Measured at an unlisted temperature: a = 6.707 Å (Abrahams and Bernstein, Acta Crystallographica B 33, 3601, 1977; COD 2106225). The relaxed volume is 3.8% smaller. In the measured cell, the relaxed fractional coordinates put every atom within 0.05 Å of its measured place."], "notes_on_the_results": {"notes": ["Relaxed NaBrO₃: space group P2_13, 20 atoms in the primitive cell, 14.51 Å³ per atom, 3.45 g/cm³", "Neighbours: Na has 6 O (3 at 2.38 and 3 at 2.46 Å) [NaO₆ octahedron, angles 81 to 106°]. Br has 3 O at 1.66 Å [BrO₃ trigonal pyramid]. O has 1 Br at 1.66 Å and 2 Na at 2.38 and 2.46 Å.", "Formation energy: −0.645 eV per atom, from bcc Na (space group Im-3m), solid Br₂ (space group Cmce) and O₂ molecules.", "Magnetism: no moments survive from a start with parallel spins.", "Band gap (r²SCAN+D3): 5.17 eV, direct, at a point near k = (0.4, 0, 0). Here k is in the reciprocal axes of the conventional cell."]}, "run_times": {"this_calculation": ["r²SCAN+D3 single point, 2 runs (20 atoms): 7 s (128 k-points) and 15 s (32 k-points, spin-polarised) on 4 vCPUs (AMD EPYC).", "r²SCAN+D3 relaxation (20 atoms, 32 k-points, 6 steps): 19 s on 4 vCPUs (AMD EPYC).", "r²SCAN+D3 single point with band energies, 3 runs (20 atoms, 32 k-points): from 7 s (bands at 7 k-points) to 27 s (bands at 33 k-points) on 4 vCPUs (AMD EPYC), summing to 54 s.", "s-dftd3, D3 dispersion energies at several volumes (20 atoms): 1 s on 4 vCPUs (AMD EPYC).", "Together these used 6.4 vCPU-minutes."]}}